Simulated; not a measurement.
{"formula": "KNa2AsBr6", "space_group": "R3", "property": "refractive index and optical absorption", "method": {"name": "r²SCAN+rVV10 by independent particles, moved to HSE06's gap, without excitons, local fields, phonons or spin–orbit coupling", "program": "dft", "known_error": "In our tests on 54 crystals with direct gaps over 1.2 eV, it missed the refractive index measured below the gap by 3% on average, while Abbe numbers were about a quarter too high, and absorption near the edge was often only half the measured."}, "notes": ["The onsets rest on HSE06's gap, which is too narrow in such halides, and leave out excitons, which lower a real edge and so take back part of that error. In our tests on five, that gap lay from 1.5 eV under the measured edge of absorption to 0.3 above it.", "Coordinates of k are in the reciprocal axes of the conventional cell.", "The remaining notes are on the crystal's structure and ground state.", "The gap of a halide in r²SCAN+rVV10 is typically 25 to 35% too narrow, by our tests."], "caution": "Some of these results are doubtful; see the notes after them.", "structure": {"cell": {"a": 7.322, "c": 19.869}, "sites": [["K", "3a", 0, 0, 0], ["Na", "3a", 0, 0, 0.1895], ["Na", "3a", 0, 0, 0.7112], ["As", "3a", 0, 0, 0.5191], ["Br", "9b", 0.0296, 0.354, 0.1096], ["Br", "9b", 0.0708, 0.7063, 0.2662]], "relaxed_in": "r²SCAN+rVV10", "starting_structure": "a calculated one from the Alexandria database"}, "values": {"refractive_index_at_long_wavelengths": 1.99, "electronic_permittivity": 3.97, "refractive_index_at_589_nm": 2.1, "refractive_index_at_589_nm_by_polarisation": {"across c": 2.09, "along c": 2.1}, "birefringence_at_long_wavelengths": 0.005, "birefringence_at_589_nm": 0.004, "abbe_number": 13, "onset_of_direct_absorption_at_1_per_μm_eV": 4.09, "onset_above_band_gap_eV": 0.02, "onset_of_direct_absorption_at_10_per_μm_eV": 4.09, "direct_absorption_at_589_nm_per_μm": 0, "efficiency_of_an_ideal_solar_cell_0.5_μm_thick_by_direct_absorption_percent": 0.0}, "ground_state": {"method": "r²SCAN+rVV10", "program": "dft", "energy_above_hull_meV_per_atom": 57, "magnetic_order": "none"}, "notes_on_the_results": {"notes": ["Every transition is moved up by 0.57 eV, which makes the least direct gap 4.09 eV, as in HSE06. That is also its band gap, to within 0.02 eV.", "The transition across r²SCAN+rVV10's least direct gap, at the zone-boundary point k = (0.5, 0, 0.5), is allowed: its Kane energy 2|p|²/m is 1.38 eV, as a mean over polarisations (1.7 across c and 0.82 along c). Another strong transition lies only 0.13 eV higher, and isn't counted.", "Up to 11 eV, the mean ε₂, smoothed by 0.1 eV, has peaks of 10 at 4.3 eV, 9.9 at 5.5 eV and 4.1 at 9.2 eV.", "Spin–orbit coupling, which is left out, narrows the least direct gap by 0.17 eV, and may move the onsets by as much."]}, "run_times": {"this_property": ["HSE06 single point with band energies (10 atoms, 16 k-points, bands at 3 k-points): 12 s on 16 vCPUs (Intel Xeon).", "r²SCAN+rVV10 single point with independent-particle optics (10 atoms, 4×4×4 k-mesh, 96 bands, k·p interpolation between the k-points): 90 s on 4 vCPUs (Intel Xeon).", "r²SCAN+rVV10 single point with independent-particle optics (10 atoms, 4×4×4 k-mesh, 1 k-point for the optics, 27 empty bands): 78 s on 4 vCPUs (Intel Xeon).", "Together these used 14 vCPU-minutes."]}}